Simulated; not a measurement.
{"formula": "LaMoO5", "space_group": "P2_1/c", "property": "Seebeck coefficient against doping and temperature", "of": {"carriers": "holes"}, "method": {"name": "Boltzmann equation at a constant relaxation time, on r²SCAN's bands with spin–orbit coupling", "program": "The DFT code and BoltzTraP2 26.3.1", "known_error": "In our only tests with gaps over 1 eV in r²SCAN, on three oxides and TiCoSb, whose gaps reach 2.2 eV, it fell short of all 14 measured coefficients, typically by a third. Our checks add no k-points between the lines that a note describes, so a value can occasionally be off by several times what they show, above all where many bands cross near an edge, as in a supercell."}, "notes": ["Each mass is that of one parabolic band with as many holes and the same conductivity or Seebeck coefficient.", "While one sign of carrier conducts, the coefficient depends on how the relaxation time changes with energy, and not on its length. The second set of values has scattering in proportion to the density of states, which in doped crystals missed measurements by more, nearly always falling short, and sometimes had the wrong sign.", "The highest power factor is sought among the dopings of 10¹⁷ to 10²¹ per cm³ that give the coefficient the carriers' own sign, and leave the Fermi level within 0.5 eV of the gap.", "Doping only moves the Fermi level in the static crystal's bands, which is crude at 10²¹ per cm³. Phonon drag and polarons are left out, and whether the crystal can be so doped or so heated isn't calculated.", "The remaining notes are on the crystal's structure and ground state.", "The gap in r²SCAN is typically 20 to 30% too narrow, by our tests."], "caution": "Some of these results are doubtful; see the notes after them.", "structure": {"cell": {"a": 5.417, "b": 13.11, "c": 7.163, "beta": 115.57}, "sites": [["La", "4e", 0.1591, 0.0686, 0.2844], ["Mo", "4e", 0.4157, 0.1329, 0.8544], ["O", "4e", 0.0466, 0.5516, 0.9859], ["O", "4e", 0.2142, 0.0564, 0.9497], ["O", "4e", 0.2844, 0.6601, 0.4278], ["O", "4e", 0.2613, 0.2495, 0.2577], ["O", "4e", 0.4842, 0.5749, 0.8299]], "relaxed_in": "r²SCAN", "starting_structure": "a calculated one from the Alexandria database"}, "values": {"net_doping_per_cm3": [1e+18, 1e+19, 1e+20, 1e+21], "seebeck_coefficient_microvolt_per_K": {"300 K": [781, 582, 383, 176], "600 K": [782, 584, 385, 177], "900 K": [782, 584, 385, 177]}, "seebeck_coefficient_with_scattering_by_density_of_states_microvolt_per_K": {"300 K": [787, 589, 389, 181], "600 K": [784, 586, 386, 178], "900 K": [783, 585, 386, 178]}, "seebeck_coefficient_by_axis_microvolt_per_K": {"best conducting": {"300 K": [781, 582, 383, 176], "600 K": [782, 584, 384, 176], "900 K": [782, 584, 384, 176]}, "second": {"300 K": [789, 591, 392, 186], "600 K": [790, 592, 392, 185], "900 K": [788, 590, 391, 183]}, "third": {"300 K": [null, null, null, null], "600 K": [null, null, null, null], "900 K": [null, null, null, null]}}, "conductivity_over_relaxation_time_1e18_per_ohm_m_s": {"300 K": [0.0012, 0.012, 0.12, 1.1], "600 K": [0.00069, 0.0069, 0.069, 0.62], "900 K": [0.00048, 0.0048, 0.047, 0.43]}, "conductivity_over_relaxation_time_by_axis_1e18_per_ohm_m_s": {"best conducting": {"300 K": [0.0034, 0.034, 0.34, 3.1], "600 K": [0.002, 0.02, 0.2, 1.8], "900 K": [0.0014, 0.014, 0.14, 1.2]}, "second": {"300 K": [0.00012, 0.0012, 0.012, 0.11], "600 K": [7.3e-05, 0.00073, 0.0073, 0.067], "900 K": [5.2e-05, 0.00052, 0.0052, 0.047]}, "third": {"300 K": [null, null, null, null], "600 K": [null, null, null, null], "900 K": [null, null, null, null]}}, "fermi_level_below_the_valence_band_top_eV": {"300 K": [-0.2, -0.14, -0.08, -0.02], "600 K": [-0.43, -0.31, -0.19, -0.07], "900 K": [-0.67, -0.49, -0.31, -0.12]}, "conductivity_mass_in_electron_masses": {"300 K": [24, 24, 24, 26], "600 K": [41, 41, 41, 45], "900 K": [59, 59, 60, 66]}, "seebeck_mass_in_electron_masses": {"300 K": [9.3, 9.3, 9.1, 7.8], "600 K": [4.7, 4.7, 4.6, 3.9], "900 K": [3.1, 3.1, 3.1, 2.6]}, "highest_power_factor_over_relaxation_time_1e10_W_per_m_K2_s": {"300 K": 3.5, "600 K": 2.0, "900 K": 1.4}, "doping_at_that_power_factor_per_cm3": {"300 K": 7e+20, "600 K": 7e+20, "900 K": 7e+20}, "seebeck_coefficient_at_that_power_factor_microvolt_per_K": {"300 K": 205, "600 K": 206, "900 K": 206}, "gap_of_these_bands_eV": 2.61}, "ground_state": {"method": "r²SCAN", "program": "dft", "energy_above_hull_meV_per_atom": 59, "magnetic_order": "none"}, "notes_on_the_results": {"notes": ["The holes are so heavy that they may hop rather than move in bands, which the calculation assumes.", "The bands have a gap of 2.61 eV, against a gap of 2.61 eV without spin–orbit coupling. r²SCAN puts empty f bands too low and filled ones too high, so these results would be unreliable if the narrow f bands of La lay near a band edge, which this calculation doesn't tell.", "The sums count the calculated bands' states within 1.2 eV of the band edges, with BoltzTraP2's limit on the Fermi function's argument (fd._FD_XMAX) set to 60. For the second set, our script finds the mean squared velocity at each energy in bins of 0.005 meV, on up to eight randomly shifted k-meshes.", "BoltzTraP2 interpolated the bands from 315 k-points that symmetry leaves distinct, and misses further points near the edges by about 2 meV. The crystal's lattice planes lie up to 13.1 Å apart, so each k-point near a band edge was put on a line of 16 across the zone, at right angles to those planes. As a check, the sums were repeated with lines of half as many, and with a Fourier series that is smoother from one line to the next, each time with other random shifts. That changes the given tables of Seebeck coefficients and conductivities by 1% or less, with a coefficient's size taken as at least 86 μV/K and at most 500. Any that it changes by over 5%, or doesn't give, is null, as is an axis's coefficient wherever its conductivity is. So is any mass or power factor that rests on one, or itself changes by over 10%, or whose best doping isn't settled.", "The values without an axis are for grains of all orientations side by side. In so low a symmetry the axes are the conductivity's principal ones, which are found anew at each doping and temperature. It can conduct under 5% as well along the second and along the third as it does at best, so the coefficient there is of little use."]}, "run_times": {"this_property": ["r²SCAN+SOC single point with band energies, 2 runs (28 atoms, 24 k-points): 52 s (bands at 39 k-points) and 1.8 min (bands at 63 k-points) on 16 vCPUs (AMD EPYC).", "r²SCAN+SOC single point with band energies, 2 runs (28 atoms, 24 k-points): 1.9 min (bands at 129 k-points) and 4.2 min (bands at 130 k-points) on 16 vCPUs (Intel Xeon).", "BoltzTraP2, band interpolation and Boltzmann transport, 3 runs (28 atoms, 12 bands): from 14 s (175 irreducible k-points) to 19 s (315 irreducible k-points) on 4 vCPUs (AMD EPYC), summing to 50 s.", "Together these used 2.4 vCPU-hours."]}}